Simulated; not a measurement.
{"formula": "LiLaNpO5", "space_group": "C2/c", "property": "electric field gradients and quadrupole couplings", "method": {"name": "r²SCAN+U (U = 1 eV on Np)", "program": "dft", "known_error": "In our tests on 74 crystals, none a known magnet or with a U, 83 quadrupole couplings lay typically 10% from the measured ones, but small ones can be far off, and in four salts with nearly degenerate d orbitals Fe's Mössbauer splittings were mostly 1.6 to 3 times too large."}, "notes": ["The gradients are for atoms at rest. Vzz is the tensor's principal value of largest size. A coupling is the size of eQVzz/h, for the isotope's tabulated quadrupole moment Q (Stone, IAEA, INDC(NDS)-0833, 2021). A site's number counts its element's sites in the structure's order.", "Spin–orbit coupling is left out, which can move the gradients at and beside Np. In our tests it moved some heavy elements' by next to nothing, and Bi's in Bi₂Se₃ by over half.", "The gradients are those of the magnetic state, whose order, uneven filling of the orbitals or slight distortion can give a site a gradient or an asymmetry that the structure's symmetry forbids. Where it makes a site's atoms differ, the largest is given. An NQR line leaves out the hyperfine field of that order, which would split it.", "The remaining notes are on the crystal's structure and ground state.", "The ground state's moments on neptunium are the spins alone, without the orbital moments that spin–orbit coupling brings. The real moments on neptunium, and their order, may be quite different, or they may vanish.", "With spin–orbit coupling a gap in r²SCAN+U is usually too narrow, so it needn't be nearer the real one than the gap without.", "r²SCAN+U can choose the wrong magnetic order, or give one to a crystal that really has none."], "caution": "The crystal's structure or ground state is in some doubt; see the notes after the results.", "structure": {"cell": {"a": 6.884, "b": 9.516, "c": 8.05, "beta": 116.66}, "sites": [["Li", "4e", 0, 0.0629, 0.25], ["La", "4e", 0, 0.4182, 0.25], ["Np", "4c", 0.25, 0.25, 0], ["O", "4e", 0, 0.6657, 0.25], ["O", "8f", 0.0298, 0.2063, 0.0866], ["O", "8f", 0.2425, 0.4496, 0.0962]], "relaxed_in": "r²SCAN+U (U = 1 eV on Np)", "starting_structure": "a calculated one from the Alexandria database"}, "values": {"sites": {"Li": {"Vzz_1e21_V_per_m2": 0.099, "asymmetry": 0.47, "isotope": "7Li", "quadrupole_coupling_size_MHz": 0.096, "highest_NQR_line_MHz": 0.05}, "La": {"Vzz_1e21_V_per_m2": 33.5, "asymmetry": 0.23, "Vzz_axis": "at 90° to its shortest bond (to O)", "isotope": "139La", "quadrupole_coupling_size_MHz": 167, "highest_NQR_line_MHz": 35.6}, "Np": {"Vzz_1e21_V_per_m2": null}, "O1": {"Vzz_1e21_V_per_m2": -3.07, "asymmetry": 0.72, "isotope": "17O", "quadrupole_coupling_size_MHz": 1.9, "highest_NQR_line_MHz": 0.525}, "O2": {"Vzz_1e21_V_per_m2": 2.66, "asymmetry": 0.44, "isotope": "17O", "quadrupole_coupling_size_MHz": 1.65, "highest_NQR_line_MHz": 0.477}, "O3": {"Vzz_1e21_V_per_m2": -2.58, "asymmetry": 0.31, "isotope": "17O", "quadrupole_coupling_size_MHz": 1.6, "highest_NQR_line_MHz": 0.47}}}, "ground_state": {"method": "r²SCAN+U", "program": "dft", "energy_above_hull_meV_per_atom": 42, "magnetic_order": "antiferromagnetic"}, "notes_on_the_results": {"notes": ["In 10²¹ V/m², Vzz comes out as −49.6 (asymmetry 0.51) at Np. That isn't given as a value, since the f shell may be partly filled, and this calculation can't be relied on for which of its orbitals are filled.", "The remaining notes are on the crystal's structure and ground state.", "The electrons with a U may settle in several states, and this is the lowest that a search found in this cell."]}, "run_times": {"this_property": ["r²SCAN+U single point with electric field gradients (16 atoms, 180 k-points, spin-polarised): 54 s on 16 vCPUs (Intel Xeon)."]}}